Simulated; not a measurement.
{"formula": "Ca3GeBr2", "space_group": "Immm", "property": "spin–orbit splittings at the band edges", "method": {"name": "r²SCAN with spin–orbit coupling", "program": "dft", "known_error": "In our tests on 11 semiconductors with no atom heavier than tellurium, r²SCAN's split-off energies were typically 5% under the measured ones (in Carrier and Wei, arXiv:cond-mat/0403409), while its gaps are usually too narrow, and its spin splittings have had only one test against measurement (Sakano et al., arXiv:1205.3005)."}, "notes": ["The bands, and so the gap, were made self-consistent with spin–orbit coupling, with no atom moved.", "The crystal has an inversion, which with time reversal keeps every level twofold, so no band's spins are split.", "Coordinates of k are in the reciprocal axes of the conventional cell."], "caution": "The crystal's structure or ground state is in some doubt; see the notes after the results.", "structure": {"cell": {"a": 4.353, "b": 5.88, "c": 13.346}, "sites": [["Ca", "2a", 0, 0, 0], ["Ca", "4i", 0, 0, 0.3592], ["Ge", "2d", 0.5, 0, 0.5], ["Br", "4j", 0.5, 0, 0.181]], "relaxed_in": "r²SCAN+rVV10", "starting_structure": "a calculated one, made by putting other elements into a structure from the Materials Project or the Crystallography Open Database and relaxing it with the learned potential PET-OMat"}, "values": {"r²SCAN_gap_without_the_coupling_eV": 0.32, "r²SCAN_gap_with_the_coupling_eV": 0.31, "valence_top_at": "Γ", "conduction_bottom_at": "zone-boundary point k = (0, 0, 1)", "valence_spin_splitting_meV": 0, "valence_spin_splitting_coefficient_α_eV_Å": 0, "conduction_spin_splitting_meV": 0, "conduction_spin_splitting_coefficient_α_eV_Å": 0}, "ground_state": {"method": "r²SCAN+rVV10", "program": "dft", "energy_above_hull_meV_per_atom": 18, "magnetic_order": "none"}, "notes_on_the_results": {"notes": ["Without the coupling, neither edge is a threefold level that lies clear of the other bands, so no split-off energy is given.", "The remaining notes are on the crystal's structure and ground state.", "In r²SCAN+rVV10, a gap as narrow as this crystal's is often half the real one, or less."]}, "run_times": {"this_property": ["r²SCAN single point, 2 runs (6 atoms): 6 s (240 k-points) and 11 s (48 k-points) on 4 vCPUs (Intel Xeon).", "r²SCAN single point with band energies, 2 runs (6 atoms, 144 k-points): 8 s (bands at 8 k-points) and 12 s (bands at 136 k-points) on 4 vCPUs (Intel Xeon).", "r²SCAN+SOC single point with band energies (6 atoms, 96 k-points, with a search for the band edges over many further k-points): 6 s on 16 vCPUs (AMD EPYC).", "Together these used 4.1 vCPU-minutes."]}}